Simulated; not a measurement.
{"formula": "PtTe", "space_group": "R-3m", "property": "the elastic constants, and the bulk, shear and Young's moduli, in HSE06+D3", "method": {"name": "small strains in HSE06, starting from the crystal as relaxed in HSE06+D3", "program": "dft", "run_in": "HSE06+D3", "as_run": ["The DFT code strained the relaxed crystal in HSE06+D3. Its stresses are corrected for a coarse k-mesh by runs of r²SCAN+rVV10. r²SCAN+rVV10 has next to no gap there, so a second coarse mesh checks that correction."], "by_quantity": ["bulk modulus: HSE06+D3, Hill's mean"], "in_general": "The crystal is relaxed in HSE06, with D3 dispersion if its ground state is in HSE06+D3 or has layers, chains or molecules, and strained slightly along each independent direction, in its magnetic order. Each cell's atoms are relaxed on a coarse k-mesh, and r²SCAN's change of stress on a fine one corrects for that, except in magnetic, correlated or nearly gapless insulators. The moduli are Hill's means at 0 K. The DFT code relaxes the crystal and each strained cell's atoms, and gives the stresses. Our own scripts combine them and fit the constants.", "caveats": ["Those differ slightly, which adds to the error of any difference between the runs, and can by itself fail a check."]}, "notes": ["The DFT code strained the relaxed crystal in HSE06+D3. Its stresses are corrected for a coarse k-mesh by runs of r²SCAN+rVV10. r²SCAN+rVV10 has next to no gap there, so a second coarse mesh checks that correction."], "caution": "Some of these results are doubtful; see the notes after them.", "structure": {"cell": {"a": 3.924, "c": 19.203}, "sites": [["Pt", "6c", 0, 0, 0.129], ["Te", "6c", 0, 0, 0.3992]], "relaxed_in": "HSE06+D3", "starting_structure": "a measured one from the Crystallography Open Database"}, "values": {"bulk_modulus_in_HSE06+D3_in_GPa": 97, "shear_modulus_in_HSE06+D3_in_GPa": 36, "Young's_modulus_in_HSE06+D3_in_GPa": 97}, "notes_on_the_results": {"notes": ["Elastic constants in GPa (atoms relaxed under strains of about 2%, x along a and y in the plane of a and b): C₁₁ = 170, C₁₂ = 88.9, C₁₃ = 70.4, C₃₃ = 109, C₄₄ = 50.1, C₁₄ = 25.6.", "A polycrystal, by Hill's mean: bulk modulus 97.3 GPa, shear modulus 36.4 GPa, Young's modulus 97.2 GPa, Poisson's ratio 0.33. The crystal is so anisotropic that the mean is only a rough guide, since Reuss's and Voigt's bounds put the shear modulus between 30.2 and 42.7 GPa.", "With 500 k-points on the coarse mesh in place of 256, the bulk and shear moduli are 97.1 and 35.4 GPa, and single strains' stiffnesses move by up to 6%.", "Held at HSE06+D3's lattice and not its own, and with its atoms relaxed, r²SCAN+rVV10 gives a bulk modulus of 112 GPa and a shear modulus of 37.6 GPa."], "on_the_method": {"caveats": ["With 500 k-points on the coarse mesh in place of 256, the bulk and shear moduli are 97.1 and 35.4 GPa, and single strains' stiffnesses move by up to 6%."]}}, "run_times": {"this_calculation": ["r²SCAN+rVV10 relaxation in a fixed cell for the elastic constants, 5 runs (4 atoms, 19×19×19 k-mesh): from 2.0 min (6 steps) to 3.7 min (5 steps) on 16 vCPUs, summing to 14 min.", "HSE06+D3 relaxation in a fixed cell for the elastic constants, 4 runs (4 atoms, 256 k-points): from 1.9 min to 2.8 min (both of those: 4 steps) on 16 vCPUs (AMD EPYC), summing to 9.5 min.", "r²SCAN+rVV10 single point for the elastic constants, 8 runs (4 atoms): from 10 s (256 k-points) to 13 s (500 k-points) on 4 vCPUs (AMD EPYC), summing to 92 s.", "r²SCAN+rVV10 single point for the elastic constants, 4 runs (4 atoms, 19×19×19 k-mesh): 18 to 24 s each on 16 vCPUs (AMD EPYC), summing to 79 s.", "HSE06+D3 single point for the elastic constants, 4 runs (4 atoms, 500 k-points): 92 s to 1.8 min each on 16 vCPUs (AMD EPYC), summing to 6.6 min.", "Together these used 8.5 vCPU-hours."]}}